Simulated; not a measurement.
{"formula": "CsK2IrO2", "space_group": "Pnnm", "property": "refractive index and optical absorption", "method": {"name": "r²SCAN+rVV10 by independent particles, moved to HSE06's gap, without excitons, local fields, phonons or spin–orbit coupling", "program": "dft", "known_error": "We have no test on magnets, and in our tests on 54 other crystals with direct gaps over 1.2 eV, it missed the refractive index measured below the gap by 3% on average."}, "notes": ["In a magnet one shift for all transitions is crude, and those within an ion's own shell, which colour many such crystals, are missing. If p, d or f levels of Ir form a band edge, spin–orbit coupling mixes them, which can brighten a weak or forbidden transition, though not one that parity forbids.", "Spin–orbit coupling, which is left out, may change the gap and this spectrum.", "The onsets share the error of HSE06's gap. In our one test on a magnet of a 4d or 5d metal HSE06's gap was about 2 eV wider than the measured one, and in 44 magnetic insulators of 3d metals it missed by 0.7 eV on average.", "The remaining notes are on the crystal's structure and ground state.", "Without a U, the gap in r²SCAN+rVV10 of a compound with moments on an open d shell can be several times too narrow.", "With spin–orbit coupling a gap in r²SCAN+rVV10 is usually too narrow, so it needn't be nearer the real one than the gap without.", "The magnetic orders were compared without spin–orbit coupling, which is strong on Ir, and can change which is lowest.", "r²SCAN+rVV10 can choose the wrong magnetic order, or give one to a crystal that really has none."], "structure": {"cell": {"a": 5.933, "b": 10.178, "c": 4.735}, "sites": [["Cs", "2a", 0, 0, 0], ["K", "4g", 0.4227, 0.2303, 0], ["Ir", "2c", 0, 0.5, 0], ["O", "4g", 0.2126, 0.6374, 0]], "relaxed_in": "r²SCAN+rVV10", "starting_structure": "a calculated one from the Alexandria database"}, "values": {"refractive_index_at_long_wavelengths": 2.01, "electronic_permittivity": 4.04, "refractive_index_at_589_nm": 2.13, "refractive_index_at_589_nm_by_polarisation": {"along a": 2.14, "along b": 2.09, "along c": 2.15}, "birefringence_at_long_wavelengths": 0.032, "birefringence_at_589_nm": 0.066, "abbe_number": null, "onset_of_direct_absorption_at_1_per_μm_eV": 2.58, "onset_above_band_gap_eV": 0.0, "onset_of_direct_absorption_at_10_per_μm_eV": 3.32, "direct_absorption_at_589_nm_per_μm": 0, "efficiency_of_an_ideal_solar_cell_0.5_μm_thick_by_direct_absorption_percent": 8.4}, "ground_state": {"method": "r²SCAN+rVV10", "program": "dft", "energy_above_hull_meV_per_atom": 70, "magnetic_order": "antiferromagnetic"}, "notes_on_the_results": {"notes": ["Every transition is moved up by 0.85 eV, which makes the least direct gap 2.58 eV, as in HSE06. That is also its band gap.", "The transition across r²SCAN+rVV10's least direct gap is weak: its Kane energy 2|p|²/m is 0.02 eV, as a mean over polarisations (0.02 along a, 0.02 along b and 0.01 along c). That is summed over the 3 transitions within about 0.03 eV of the lowest. The first transition at that point whose mean Kane energy is 1 eV or more lies 0.89 eV higher.", "The polarisations' onsets lie close together: their spread, from where one reaches 1 per μm to where all do, is 0.02 eV.", "Up to 10 eV, the mean ε₂, smoothed by 0.1 eV, has peaks of 11 at 5.3 eV and 1.7 at 7.6 eV.", "The mean index rises by 0.1607 from 656 to 486 nm, for an Abbe number of 7.0, which doesn't count, since the crystal absorbs at or near those wavelengths.", "Sunlight (AM1.5G) offers 5.3 mA/cm² above the band gap of 2.58 eV, of which a film 500 nm thick on a mirror, with no reflection at its front, absorbs 4.0. With only the radiative loss of a perfect absorber with that gap, a film's efficiency would be 8.4%."]}, "run_times": {"this_property": ["HSE06 single point with band energies (24 atoms, 18 k-points, bands at 9 k-points, spin-polarised): 51 s on 32 vCPUs (AMD EPYC).", "r²SCAN+rVV10 single point with independent-particle optics (24 atoms, 72 k-points, 36-point k-mesh for the optics, 237 bands, k·p interpolation between the k-points, spin-polarised): 76 s on 16 vCPUs (Intel Xeon).", "r²SCAN+rVV10 single point with independent-particle optics (24 atoms, 72 k-points, 1 k-point for the optics, 61 empty bands, spin-polarised): 84 s on 16 vCPUs (Intel Xeon).", "Together these used 70 vCPU-minutes."]}}